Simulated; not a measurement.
{"formula": "K3Sc2InTe6", "space_group": "C2/m", "property": "relaxed structure and formation energy", "method": {"name": "r²SCAN+rVV10", "program": "dft"}, "notes": ["A learned potential took the relaxation's first steps, and DFT finished it. No distortion of lower symmetry was looked for, except any that an order of spins or orbitals brings, so the crystal may be unstable against one.", "The values with spin–orbit coupling rest on a further run, with no atom moved. All the others leave it out.", "The hull is built from a list of measured and predicted phases of these elements, in the same method. Most of those were relaxed by a learned potential and then loosely by DFT, which in a few left the potential's cell as it was.", "In our tests the cohesive energies of 22 transition metals missed by 0.4 eV per atom on average, and a compound carries its elements' errors in proportion.", "A label such as K1 counts that element's sites, in the structure's order.", "The formation energy is relative to bcc K, hcp Sc (ferromagnetic in r²SCAN+rVV10, unlike the real metal; the moments lower that metal by about 40 meV per Sc atom), fcc In and trigonal Te.", "Our list of phases has no other structure of this formula, so none was compared.", "Without spin–orbit coupling, a narrow gap in r²SCAN+rVV10 of a compound of Sb, Te, Hg or Tl can be too wide as well as too narrow.", "With spin–orbit coupling a gap in r²SCAN+rVV10 is usually too narrow, so it needn't be nearer the real one than the gap without."], "values": {"formation_energy_eV_per_atom": -1.234, "energy_above_hull_meV_per_atom": 50, "cohesive_energy_eV_per_atom": 3.64, "band_gap_eV": 0.71, "gap_is_direct": false, "least_direct_gap_eV": 1.11, "density_g_per_cm3": 4.62, "volume_Å3_per_atom": 32.58, "magnetic_order": "none", "formation_energy_with_spin_orbit_eV_per_atom": -1.227, "band_gap_with_spin_orbit_eV": 0.44, "least_direct_gap_with_spin_orbit_eV": 0.83, "dimensions_of_bonding": 3, "is_polar": false, "nearest_neighbours_Å": {"Sc–Te": 2.96, "In–Te": 2.99, "K–Te": 3.45}, "neighbours": {"K1": "6 Te (2 at 3.45 and 4 at 3.48 Å) [KTe₆ octahedron, angles 76 to 104°]", "K2": "6 Te (2 at 3.46, 2 at 3.47 and 2 at 3.48 Å) [KTe₆ octahedron, angles 76 to 104°]", "Sc": "6 Te at 2.96 Å [ScTe₆ octahedron, angles 86 to 93°]", "In": "6 Te (2 at 2.99 and 4 at 3.00 Å) [InTe₆ octahedron, angles 87 to 93°]", "Te1": "2 Sc at 2.96 Å, 1 In at 2.99 Å and 3 K (1 at 3.45 and 2 at 3.47 Å)", "Te2": "2 Sc at 2.96 Å, 1 In at 3.00 Å and 3 K (1 at 3.46 and 2 at 3.48 Å)"}, "lowest_mixture_of_other_formulas": [{"formula": "KScTe2", "space_group": "R-3m", "share_of_atoms": 0.667, "formation_energy_eV_per_atom": -1.485, "structure_is_by_analogy": true}, {"formula": "KInTe2", "space_group": "I4/mcm", "share_of_atoms": 0.333, "formation_energy_eV_per_atom": -0.881, "structure_is_from": "the Materials Project"}], "energy_above_that_mixture_meV_per_atom": 50}, "structure": {"cell": {"a": 7.473, "b": 12.942, "c": 8.46, "beta": 107.12}, "sites": [["K", "2a", 0, 0, 0], ["K", "4g", 0, 0.3345, 0], ["Sc", "4h", 0, 0.1668, 0.5], ["In", "2d", 0, 0.5, 0.5], ["Te", "4i", 0.2301, 0, 0.7006], ["Te", "8j", 0.2355, 0.3316, 0.7011]], "relaxed_in": "r²SCAN+rVV10", "before_relaxation": {"source": "a calculated one from the Alexandria database", "space_group": "C2/m", "cell": {"a": 7.547, "b": 13.073, "c": 8.586, "beta": 107.01}, "sites": [["K", "2a", 0, 0, 0], ["K", "4g", 0, 0.3348, 0], ["Sc", "4h", 0, 0.167, 0.5], ["In", "2d", 0, 0.5, 0.5], ["Te", "4i", 0.2274, 0, 0.698], ["Te", "8j", 0.2354, 0.3308, 0.6986]]}}, "notes_on_the_results": {"notes": ["Through its 6 Te, Sc shares edges with 3 Sc and 3 In. Through its 6 Te, In shares edges with 6 Sc. That count leaves out K.", "No moments survive from a start with parallel spins.", "The band gap is indirect, from Γ to a point near k = (0.35, 1, −0.41). The least direct gap lies at Γ. Here k is in the reciprocal axes of the conventional cell."], "on_the_method": {"known_error": "On compounds with a large volume per atom in our tests, it missed measured formation enthalpies by 0.06 eV per atom and volumes by 1.7% on average. Its competing phases and elements may have used any of our builds. Put on one zero, their energies agreed within 0.13 meV per atom in nine of ten, but about one magnetic run in fifty ended in another state."}}, "run_times": {"relaxation_and_ground_state": ["The learned potential PET-MAD, first guess at the structure, which DFT may not use (12 atoms): 9 s on 4 vCPUs (Intel Xeon).", "r²SCAN+rVV10 single point, 2 runs (12 atoms): 21 s (32 k-points) and 33 s (3×3×3 k-mesh, spin-polarised) on 4 vCPUs (Intel Xeon).", "r²SCAN+rVV10 single point, 2 runs (12 atoms): 10 s (100 k-points) and 16 s (128 k-points) on 16 vCPUs (Intel Xeon).", "r²SCAN+rVV10 relaxation (12 atoms, 48 k-points, 5 steps): 17 s on 16 vCPUs (Intel Xeon).", "r²SCAN+rVV10 single point with band energies, 3 runs (12 atoms, 63 k-points): from 11 s (bands at 10 k-points) to 20 s (bands at 119 k-points) on 16 vCPUs (Intel Xeon), summing to 47 s.", "r²SCAN+rVV10+SOC single point with band energies, 2 runs (12 atoms, 32 k-points): 19 s (bands at 13 k-points) and 32 s (with a search for the band edges over many further k-points) on 16 vCPUs (Intel Xeon).", "Together these used 42 vCPU-minutes."]}}